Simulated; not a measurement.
{"formula": "SmNiGa2", "space_group": "Cmmm", "property": "orbital make-up of the electronic states", "method": {"name": "r²SCAN, with Löwdin's projections of the states", "program": "our DFT code", "known_error": "In our tests on 61 crystals, our DFT code and VASP agreed within 0.05 eV on a centre and 1 point on a share nine times in ten, but another choice of orbitals often changes a share by 10 to 60% of itself, and typically moves a centre by 0.1 eV, or by 0.3 for an early metal's d and 0.7 for a metal's p."}, "notes": ["Our DFT code projects the states on free atoms' orbitals, made orthogonal by Löwdin's method, and our own script averages over energy, so counts and shares are approximate.", "A shell's centre is the mean energy of the middle 80% of its filled states, over all its element's atoms, and its marks are the means around their 10% and 90% points. Its count includes its share of the bonds, so a formally empty shell has one too.", "Energies are from the Fermi level, and states are counted down to −12 eV, or −17 for Sm 5d, Ga 4s and Ga 4p. A shell may have gaps between its marks, so its centre is a mean and needn't be a level. Weight in a distant band can pull a mark far out, and the centre too.", "Densities of states are of both spins, and are converged to about 5%, except beside narrow peaks and in dips. Those at the Fermi level are averaged over about 0.1 eV, so beside a steep edge they take in its tail.", "The rest of the states lies in shells that aren't named, such as most elements' outer s, or in no orbital, as between the atoms. Most metals' empty p shells aren't projected on, so their neighbours' counts and shares take in part of that weight.", "The d shell of Sm is wide enough to take in part of the neighbours' states, so its weight in the filled states and at the Fermi level can be too high.", "The remaining notes are on the crystal's structure and ground state.", "Sm is calculated as trivalent, with its 4f electrons held in the core, so their moment and levels are left out. Its PAW file is pslibrary's, regenerated with an added f projector that was set by agreement with VASP."], "caution": "The crystal's structure or ground state is in some doubt; see the notes after the results.", "values": {"filled_shells": {"Sm 5d": {"electrons_per_atom": 2.1, "centre_eV": -2.23, "lower_mark_eV": -6.6, "upper_mark_eV": -0.3}, "Ni 3d": {"electrons_per_atom": 8.8, "centre_eV": -1.99, "lower_mark_eV": -3.2, "upper_mark_eV": -1.0}, "Ga 4s": {"electrons_per_atom": 1.1, "centre_eV": -6.64, "lower_mark_eV": -8.9, "upper_mark_eV": -3.1}, "Ga 4p": {"electrons_per_atom": 2.3, "centre_eV": -2.65, "lower_mark_eV": -6.8, "upper_mark_eV": -0.5}}, "states_at_the_fermi_level_per_eV_per_atom": 0.51, "mean_states_per_eV_per_atom_in_ranges_from_the_fermi_level": {"−1.5 to 0 eV": 0.77, "−0.3 to 0 eV": 0.55, "0 to 0.3 eV": 0.48, "0 to 1.5 eV": 0.43}, "shares_at_the_fermi_level_percent": {"Ga 4p": 36, "Sm 5d": 34, "Ni 3d": 24, "Ga 4s": 2, "the rest": 4}, "states_at_the_fermi_level_per_eV_per_atom_of_its_element": {"Sm 5d": 0.7, "Ni 3d": 0.48, "Ga 4s": 0.018, "Ga 4p": 0.37}}, "structure": {"cell": {"a": 4.137, "b": 17.349, "c": 4.1}, "sites": [["Sm", "4i", 0, 0.358, 0], ["Ni", "4j", 0, 0.0733, 0.5], ["Ga", "2a", 0, 0, 0], ["Ga", "2c", 0.5, 0, 0.5], ["Ga", "4j", 0, 0.2093, 0.5]], "relaxed_in": "r²SCAN", "starting_structure": "a calculated one from the Materials Project"}, "ground_state": {"method": "r²SCAN", "program": "our DFT code", "energy_above_hull_meV_per_atom": 0, "magnetic_order_without_4f_moments": "none"}, "notes_on_the_results": {"notes": ["Within 1.5 eV of the Fermi level the density of states, per eV and atom and averaged over about 0.1 eV, is highest (1.38) at the lower end of that range. Within 1.5 eV of the Fermi level it is lowest (0.22) at the upper end of that range.", "The remaining notes are on the crystal's structure and ground state.", "Learned potentials relaxed some other structures of this formula and put them higher, and DFT didn't calculate them, so one may still be lower."]}, "run_times": {"this_property": ["Our DFT code, r²SCAN single point with density of states (8 atoms, 9×9×9 k-mesh, 16×16×16 k-mesh for the density of states): 42 s on 16 vCPUs (AMD EPYC)."]}}